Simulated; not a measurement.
{"formula": "EuGdH4", "space_group": "P4/mmm", "property": "electric field gradients and quadrupole couplings", "method": {"name": "r²SCAN", "program": "dft", "known_error": "In our tests on 74 crystals, none a known magnet or with a U, 83 quadrupole couplings lay typically 10% from the measured ones, but small ones can be far off, and in four salts with nearly degenerate d orbitals Fe's Mössbauer splittings were mostly 1.6 to 3 times too large."}, "notes": ["The gradients are for atoms at rest. Vzz is the tensor's principal value of largest size. A coupling is the size of eQVzz/h, for the isotope's tabulated quadrupole moment Q (Stone, IAEA, INDC(NDS)-0833, 2021).", "Spin–orbit coupling is left out, which can move the gradients at and beside Eu and Gd. In our tests it moved some heavy elements' by next to nothing, and Bi's in Bi₂Se₃ by over half.", "The gradient at Gd is less sure than the known error says: in our tests on three metals, Gd's was 0.4 to 1.6 times the measured one.", "We haven't compared a gradient at Eu with measurement, so the known error doesn't cover it.", "The gradients are those of the magnetic state, whose order, uneven filling of the orbitals or slight distortion can give a site a gradient or an asymmetry that the structure's symmetry forbids. Where it makes a site's atoms differ, the largest is given. An NQR line leaves out the hyperfine field of that order, which would split it.", "Our tests had no ²H.", "The remaining notes are on the crystal's structure and ground state.", "r²SCAN puts Eu's filled 4f levels too high, which narrows the gap of a compound of divalent Eu or closes it, and its volume can be 5% too small.", "r²SCAN can choose the wrong magnetic order in a metal."], "caution": "Some of these results are doubtful; see the notes after them.", "values": {"sites": {"Eu": {"Vzz_1e21_V_per_m2": -3.7, "asymmetry": 0.0, "Vzz_axis": "along c", "isotope": "151Eu", "quadrupole_coupling_size_MHz": 80.9, "highest_NQR_line_MHz": 24.3}, "Gd": {"Vzz_1e21_V_per_m2": 2.63, "asymmetry": 0.0, "isotope": "155Gd", "quadrupole_coupling_size_MHz": 80.9, "highest_NQR_line_MHz": 40.4}, "H": {"Vzz_1e21_V_per_m2": 0.1, "asymmetry": 0.99, "isotope": "2H", "quadrupole_coupling_size_MHz": 0.007, "highest_NQR_line_MHz": 0.007}}}, "structure": {"cell": {"a": 3.827, "c": 5.48}, "sites": [["Eu", "1a", 0, 0, 0], ["Gd", "1d", 0.5, 0.5, 0.5], ["H", "4i", 0, 0.5, 0.2672]], "relaxed_in": "r²SCAN", "starting_structure": "a calculated one, made by putting other elements into a structure from the Materials Project or the Crystallography Open Database and relaxing it with the learned potential PET-OMat"}, "ground_state": {"method": "r²SCAN", "program": "dft", "energy_above_hull_meV_per_atom": 18, "magnetic_order": "ferromagnetic"}, "notes_on_the_results": {"notes": ["At Gd and H, a coarser mesh of k-points may change the gradient by up to a quarter, or by 0.04 × 10²¹ V/m² where it is small.", "Where the asymmetry is near 1, Vzz's sign and axis say little."]}, "run_times": {"this_property": ["r²SCAN single point with electric field gradients, 3 runs (6 atoms, spin-polarised): from 43 s (2,268 k-points) to 4.6 min (4,840 k-points) on 16 vCPUs (Intel Xeon), summing to 7.0 min."]}}